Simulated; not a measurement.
{"fragment": "Pt(PF3)4", "formula": "PtP4F12", "face": "PtSi(011)", "about": "Part of a network of reactions for the thermal atomic layer deposition of PtSi on itself. The slab was cut from the crystal at rev-vdW-DF2's lattice (a = 5.657, b = 3.626, c = 5.967 Å), and is 8.2 Å thick, with its lowest 50% of atoms held and Si outermost. In rev-vdW-DF2 it had the lowest surface energy of 37 endings of 9 low-index faces that aren't polar, each in its smallest cell, at chemical potentials midway between those of the film's equilibria with its two neighbouring solids. In rev-vdW-DF2's tests of this slab with Cl, CO and an adatom, a finer k-mesh than the energies' moved an energy of adsorption by up to 0.02 eV (1.4%), and more held layers by 0.11 eV (9.7%), where the percentages are of those energies' mean size.", "method": "Plane-wave PAW DFT. rev-vdW-DF2 made the structures and vibrations, from starts that learned potentials proposed, and r²SCAN+rVV10, optB88-vdW and RPBE are single points on those structures. optB88-vdW is close kin to rev-vdW-DF2, so their agreement shows little, and RPBE has no dispersion, so it binds large fragments too weakly. A star marks what is adsorbed. Each fragment is alone in its cell on a clean face, where a film that grows is crowded and rough. Energies are electronic, with no zero-point energy unless they say so. The slab is Pt48Si48, with its lowest 48 atoms held, in a cell of 1.58 nm² by 27.5 Å, with a dipole correction. Its k-mesh is 2×2 shifted for structures and 2×2 shifted for energies, which are extrapolated from a Gaussian smearing of 0.2 eV. Each energy had a search for lower electronic states. rev-vdW-DF2's also tested for a magnet, and the other methods have spin only where it found one. Free molecules and solids were relaxed in rev-vdW-DF2 too, in cells and meshes of their own, and each method has one cutoff for them and the slab. Atoms count as bonded within 1.22 times the sum of their covalent radii plus 0.1 Å, and hollows of different stacking aren't told apart. Wavenumbers are with the slab held still, so by the reduced mass the stretch of a bond to one of its atoms is too low, by up to about half where that atom is much the lighter.", "search": "The learned potential PET-MAD relaxed 112 starts, which were made by bringing the free molecule down onto the face, so a form that lies behind a barrier isn't among them. It then tried 96 changes to the lowest. Another learned potential relaxed 144 more starts. DFT relaxed 4 of the proposed structures. Its metal stayed off the slab. ", "known_errors": ["Against 9 binding energies of H, O and small molecules on Ru, Rh and Ir, derived from measurements, the mean absolute error was 0.33 eV (29% of the mean size) in rev-vdW-DF2, 0.49 (43%) in r²SCAN+rVV10, 0.33 (29%) in optB88-vdW and 0.29 (25%) in RPBE. In rev-vdW-DF2, all of them were too strong. RPBE's error is mostly that of NH₃ and two alkanes, which it binds too weakly or not at all. In rev-vdW-DF2, 7 differences between them of over 0.2 eV (0.61 on average) were 25% off, and 100% had the right sign. So rev-vdW-DF2 missed our pass mark (0.2 eV and 25%, with differences under 50% off and 85% right in sign). Trends between faces are barely tested. No measured case had a halogen, a precursor or a large ligand, or was on Mo or a compound.", "In all 26 whole reactions that were checked against tabulated enthalpies (of metal halides, carbonyls and RuO₄), all four methods put the way from the gaseous precursor to the film too far uphill, by a mean 1.6 to 1.9 eV a molecule (47% to 57% of the mean size). Their spread doesn't show this error, and how it's shared among the steps is unknown.", "A random 75 early fragments were searched again, about three times as hard and from another seed. In rev-vdW-DF2 that found a state over 0.1 eV lower (3% of a mean formation energy) in 6 of them, by at most 0.8 eV. The larger ones among them had had about 50 to 65 starts on PET-MAD, where later ones have 112."], "adsorption_energy_eV": {"reaction": "Pt(PF3)4(g) → Pt(PF3)4*", "rev-vdW-DF2": -0.52, "r²SCAN+rVV10": -0.66, "optB88-vdW": -0.73, "RPBE": 0.27, "range": "1.00 eV, 183% of their mean size (0.21 eV without RPBE)", "signs": "differ, but only by RPBE's"}, "formation_energy_eV": {"reaction": "Pt(solid) + 12 HF(g) + 4 PH3(g) → Pt(PF3)4* + 12 H2(g)", "rev-vdW-DF2": -7.78, "r²SCAN+rVV10": -8.75, "optB88-vdW": -8.51, "RPBE": -5.29, "range": "3.46 eV, 46% of their mean size (0.97 eV without RPBE)", "signs": "agree"}, "desorption": {"about": "Whole, by detailed balance with an ideal gas, assuming that every collision sticks with no barrier, on 15 sites a nm². It may react sooner. The adsorbate's atoms vibrate harmonically on a rigid slab, with imaginary modes and those under 50 cm⁻¹ raised to that, which understates the entropy of what is loosely bound.", "°C": [200, 300, 400], "rev-vdW-DF2_zero_point_change_on_adsorbing_eV": 0.01, "free_energy_of_adsorption_at_10_Pa_eV": {"rev-vdW-DF2": [0.83, 1.1, 1.36], "r²SCAN+rVV10": [0.69, 0.96, 1.22], "optB88-vdW": [0.62, 0.88, 1.15]}, "log10_rate_constant_per_s": {"rev-vdW-DF2": [12.4, 13.2, 13.7], "r²SCAN+rVV10": [10.9, 11.9, 12.6], "optB88-vdW": [10.1, 11.3, 12.1], "range": [2.3, 1.9, 1.6]}, "unbound_at_this_structure_or_too_weakly_bound_for_a_rate_in": ["RPBE"]}, "in_rev-vdW-DF2": {"bonded": "no bond to the slab", "bonds_to_the_slab_Å": "none, and the nearest contact is 3.33 Å", "own_bonds_Å": {"Pt1–P3": 2.25, "F2–P3": 1.58, "P3–F4": 1.58, "P3–F5": 1.58, "Pt1–P7": 2.25, "F6–P7": 1.58, "P7–F8": 1.58, "P7–F9": 1.58, "Pt1–P11": 2.25, "F10–P11": 1.58, "P11–F12": 1.58, "P11–F13": 1.58, "Pt1–P15": 2.25, "F14–P15": 1.58, "P15–F16": 1.58, "P15–F17": 1.58}, "bader_charge_e": -0.09, "bader_charges_e": {"Pt1": -0.41, "F2": -0.79, "P3": 2.47, "F4": -0.81, "F5": -0.81, "F6": -0.8, "P7": 2.47, "F8": -0.79, "F9": -0.8, "F10": -0.81, "P11": 2.47, "F12": -0.79, "F13": -0.81, "F14": -0.79, "P15": 2.48, "F16": -0.79, "F17": -0.79}, "work_function_eV": {"clean": 5.07, "with_it": 5.02}, "largest_move_of_a_slab_atom_Å": 0.02, "wavenumbers_cm-1": "5i 4 11 18 21 23 24 35 37 42 44 45 53 55 58 150 151 152 196 198 198 200 201 202 211 214 214 334 335 341 344 345 347 353 354 473 474 479 499 791 793 806 819 821 821 833 834 845 846 850 887", "structure_Å": "Pt1 0.00 0.00 4.30; F2 2.95 1.44 4.62; P3 1.85 1.05 3.57; F4 1.74 2.45 2.84; F5 2.79 0.33 2.53; F6 -1.76 2.41 2.81; P7 -1.87 1.07 3.64; F8 -2.86 1.59 4.75; F9 -2.93 0.32 2.74; F10 1.15 -2.57 2.53; P11 0.04 -2.13 3.57; F12 0.27 -3.28 4.63; F13 -1.22 -2.75 2.85; F14 -1.16 0.65 7.34; P15 0.03 -0.01 6.55; F16 1.22 0.69 7.31; F17 0.06 -1.39 7.31"}, "run_times": ["a search for a fragment's poses with the learned potential PET-MAD (113 atoms): 750 s on 16 vCPUs (AMD EPYC).", "relaxations with a learned potential, and not DFT (113 atoms): 38 s on one shared H100.", "rev-vdW-DF2 relaxation of a slab, 5 runs (96 to 113 atoms): 43 to 923 s each on 16 vCPUs (AMD EPYC, Intel Xeon).", "rev-vdW-DF2 single point on a slab, with a search for lower electronic states, 3 runs (96 to 113 atoms): 36 to 480 s each on 16 vCPUs (AMD EPYC, Intel Xeon).", "r²SCAN+rVV10 single point on a slab, with a search for lower electronic states, 2 runs (96 to 113 atoms): 139 to 288 s each on 16 vCPUs (AMD EPYC).", "optB88-vdW single point on a slab, with a search for lower electronic states, 2 runs (96 to 113 atoms): 39 to 89 s each on 16 vCPUs (AMD EPYC, Intel Xeon).", "RPBE single point on a slab, with a search for lower electronic states, 2 runs (96 to 113 atoms): 25 to 42 s each on 16 vCPUs (AMD EPYC).", "rev-vdW-DF2 force constants of an adsorbate by finite differences in the DFT code, 3 runs (113 atoms): 845 to 2,729 s each on 16 vCPUs (AMD EPYC, Intel Xeon)."]}